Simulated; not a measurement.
{"formula": "HfNi5", "space_group": "F-43m", "property": "relaxed structure and formation energy", "method": {"name": "r²SCAN", "program": "dft", "known_error": "On magnetic metals in our tests, it missed measured formation enthalpies by 0.08 eV per atom and volumes by 2% on average."}, "notes": ["A learned potential took the relaxation's first steps, and DFT finished it. No distortion of lower symmetry was looked for, except any that an order of spins or orbitals brings, so the crystal may be unstable against one.", "The values with spin–orbit coupling rest on a further run, with no atom moved and the spins started along c. All the others leave it out.", "The hull is built from a list of measured and predicted phases of these elements, in the same method. Most of those were relaxed by a learned potential and then loosely by DFT, which in a few left the potential's cell as it was.", "In our tests the cohesive energies of 22 transition metals missed by 0.4 eV per atom on average, and a compound carries its elements' errors in proportion.", "The states at the Fermi level are averaged over about 0.1 eV.", "A label such as Ni1 counts that element's sites, in the structure's order.", "The formation energy is relative to hcp Hf and ferromagnetic fcc Ni.", "r²SCAN can give a metal moments that are too large, or that the real one lacks, and can choose the wrong order."], "caution": "Some of these results are doubtful; see the notes after them.", "structure": {"cell": {"a": 6.618}, "sites": [["Hf", "4a", 0, 0, 0], ["Ni", "4c", 0.25, 0.25, 0.25], ["Ni", "16e", 0.6237, 0.6237, 0.6237]], "relaxed_in": "r²SCAN", "before_relaxation": {"source": "a calculated one from the Materials Project", "space_group": "F-43m", "cell": {"a": 6.596}, "sites": [["Hf", "4a", 0, 0, 0], ["Ni", "4c", 0.25, 0.25, 0.25], ["Ni", "16e", 0.624, 0.624, 0.624]]}}, "values": {"formation_energy_eV_per_atom": -0.315, "energy_above_hull_meV_per_atom": 19, "cohesive_energy_eV_per_atom": 5.25, "band_gap_eV": 0.0, "states_at_fermi_level_per_eV_per_atom": 0.71, "unenhanced_sommerfeld_coefficient_mJ_per_K2_per_mol_of_atoms": 1.68, "density_g_per_cm3": 10.82, "volume_Å3_per_atom": 12.08, "magnetic_order": "ferromagnetic", "kind_of_order_is_decided_in_this_method": true, "net_moment_μB_per_formula_unit": 1.47, "formation_energy_with_spin_orbit_eV_per_atom": -0.316, "band_gap_with_spin_orbit_eV": 0.0, "states_at_fermi_level_with_spin_orbit_per_eV_per_atom": 0.74, "dimensions_of_bonding": 3, "is_polar": false, "nearest_neighbours_Å": {"Ni–Ni": 2.31, "Hf–Ni": 2.75}, "neighbours": {"Hf": "16 Ni (12 at 2.75 and 4 at 2.87 Å)", "Ni1": "12 Ni at 2.74 Å and 4 Hf at 2.87 Å", "Ni2": "9 Ni (3 at 2.31, 3 at 2.36 and 3 at 2.74 Å) and 3 Hf at 2.75 Å [icosahedron]"}, "lowest_mixture_of_other_formulas": [{"formula": "HfNi3", "space_group": "P6_3/mmc", "share_of_atoms": 0.667, "formation_energy_eV_per_atom": -0.501}, {"formula": "Ni", "share_of_atoms": 0.333}], "energy_above_that_mixture_meV_per_atom": 19}, "notes_on_the_results": {"notes": ["Learned potentials relaxed some other structures of this formula and put them higher, and DFT didn't calculate them, so one may still be lower. The nearest is in space group Cmmm, and is estimated to lie about 35 meV per atom higher.", "The relaxed crystal is itself among the listed phases, one from the Materials Project, and the Materials Project or the COD lists a sample in its space group."]}, "run_times": {"relaxation_and_ground_state": ["r²SCAN single point, 11 runs: from 7 s (6 atoms, 9×9×9 k-mesh, light settings) to 2.6 min (12 atoms, 432 k-points, spin-polarised, light settings) on 4 vCPUs, summing to 11 min.", "r²SCAN single point, 5 runs (12 atoms, spin-polarised): from 44 s (864 k-points) to 3.9 min (432 k-points, light settings) on 16 vCPUs, summing to 9.0 min.", "r²SCAN relaxation (6 atoms, 8×8×8 k-mesh, spin-polarised, 5 steps): 2.6 min on 4 vCPUs (Intel Xeon Platinum 8259CL).", "r²SCAN relaxation (12 atoms, 256 k-points, spin-polarised, 5 steps): 2.1 min on 16 vCPUs (Intel Xeon).", "r²SCAN single point with band energies (6 atoms, 12×12×12 k-mesh, bands at 108 k-points, spin-polarised): 90 s on 4 vCPUs (Intel Xeon 6975P-C).", "r²SCAN single point with density of states (6 atoms, 6×6×6 k-mesh, 12×12×12 k-mesh for the density of states, spin-polarised): 19 s on 4 vCPUs (AMD EPYC 9R45).", "r²SCAN+SOC single point with density of states (6 atoms, 6×6×6 k-mesh, 12×12×12 k-mesh for the density of states): 4.5 min on 4 vCPUs (Intel Xeon 6975P-C).", "Together these used 4.3 vCPU-hours."]}}